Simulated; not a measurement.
{"formula": "FeNb4V3Se20", "space_group": "Pm", "property": "magnetic ground state among collinear orders", "method": {"name": "r²SCAN+rVV10", "program": "dft", "known_error": "On metals of V to Ni other than oxides and halides in our tests, it told rightly whether a magnet has a net moment or is an antiferromagnet in 82 of 96, made strong magnets' net moments 14% too large on average, and gave moments to 13 of 22 that have no magnetic order. Its competing phases and elements may have used any of our builds. Put on one zero, their energies agreed within 0.13 meV per atom in nine of ten, but about one magnetic run in fifty ended in another state."}, "notes": ["The moments are spins alone, and a site's is that within a sphere whose radius is about 0.4 of its atom's shortest bond.", "A label such as Nb1 counts that element's sites, in the structure's order.", "The polarisation is averaged over about 0.1 eV.", "Moments that are too large can reverse the polarisation's sign, as they do in iron.", "In our tests, without rVV10, r²SCAN made most magnetic metals' net moments too large, a few by over half. A weak moment can be several times too large, and even a large one may not be real.", "Without a U, r²SCAN+rVV10 can turn an insulating sulfide or selenide with moments into a metal, as r²SCAN did GaV₄S₈ in our tests, though most such metals had no gap in HSE06 either."], "caution": "Some of these results are doubtful; see the notes after them.", "values": {"magnetic_order": "ferrimagnetic", "kind_of_order_is_decided_in_this_method": false, "net_moment_μB_per_formula_unit": 5.59, "magnetisation_T": 0.11, "site_moments_μB": {"Fe": 3.28, "Nb1": 0.09, "Nb3": 0.05, "Nb4": 0.05, "V1": 1.56, "V2": -1.44, "V3": 1.56, "Se2": 0.12, "Se4": 0.08, "Se8": -0.12, "Se9": -0.09, "Se11": 0.09, "Se15": -0.09, "Se16": -0.12}, "spin_polarisation_at_fermi_level_percent": 42, "list_of_orders": [{"order": "the ground state's order (spins opposed in all of the Fe–V2 pairs at 3.09 Å, none of the V1–V3 pairs at 3.22 Å, none at 7.58 Å, none of the Fe–V3 pairs at 8.18 Å and all of the V1–V2 pairs at 8.21 Å)", "energy_meV_per_magnetic_atom": -95}, {"order": "spins opposed in all of the Fe–V2 pairs at 3.09 Å, none of the V1–V3 pairs at 3.22 Å, all at 7.58 Å, none of the Fe–V3 pairs at 8.18 Å and all of the V1–V2 pairs at 8.21 Å", "energy_meV_per_magnetic_atom": -94}, {"order": "spins opposed in all of the Fe–V2 pairs at 3.09 Å, none of the V1–V3 pairs at 3.22 Å, none at 7.58 Å, none of the Fe–V3 pairs at 8.18 Å and none of the V1–V2 pairs at 8.21 Å", "energy_meV_per_magnetic_atom": -93}, {"order": "Fe opposed to V (spins opposed in all of the Fe–V2 pairs at 3.09 Å, none of the V1–V3 pairs at 3.22 Å, none at 7.58 Å, all of the Fe–V3 pairs at 8.18 Å and none of the V1–V2 pairs at 8.21 Å)", "energy_meV_per_magnetic_atom": -93}, {"order": "parallel spins", "energy_meV_per_magnetic_atom": 0}]}, "structure": {"cell": {"a": 9.197, "b": 3.5, "c": 18.857, "beta": 90.77}, "sites": [["Fe", "1a", 0.0022, 0, 0.0076], ["Nb", "1a", 0.0097, 0, 0.7304], ["Nb", "1a", 0.5097, 0, 0.2309], ["Nb", "1b", 0.1898, 0.5, 0.3679], ["Nb", "1b", 0.6947, 0.5, 0.8677], ["V", "1a", 0.4889, 0, 0.5019], ["V", "1b", 0.2038, 0.5, 0.0996], ["V", "1b", 0.711, 0.5, 0.5967], ["Se", "1a", 0.0161, 0, 0.3032], ["Se", "1a", 0.0249, 0, 0.1355], ["Se", "1a", 0.014, 0, 0.4288], ["Se", "1a", 0.4071, 0, 0.0947], ["Se", "1a", 0.4045, 0, 0.3677], ["Se", "1a", 0.5171, 0, 0.8052], ["Se", "1a", 0.5221, 0, 0.9304], ["Se", "1a", 0.526, 0, 0.6297], ["Se", "1a", 0.91, 0, 0.5936], ["Se", "1a", 0.9081, 0, 0.8662], ["Se", "1b", 0.1753, 0.5, 0.9704], ["Se", "1b", 0.188, 0.5, 0.6709], ["Se", "1b", 0.1825, 0.5, 0.7958], ["Se", "1b", 0.2955, 0.5, 0.2321], ["Se", "1b", 0.2897, 0.5, 0.5051], ["Se", "1b", 0.6742, 0.5, 0.469], ["Se", "1b", 0.6862, 0.5, 0.1698], ["Se", "1b", 0.6839, 0.5, 0.2949], ["Se", "1b", 0.7957, 0.5, 0.7309], ["Se", "1b", 0.799, 0.5, 0.0045]], "relaxed_in": "r²SCAN+rVV10", "starting_structure": "a calculated one from the Materials Project"}, "ground_state": {"method": "r²SCAN+rVV10", "program": "dft", "energy_above_hull_meV_per_atom": 5}, "notes_on_the_results": {"notes": ["By their coarse meshes of k-points, the list's energies can be several meV off.", "The magnetic order is undecided, since the lowest states are too close to rank with confidence. One of them has opposed spins and no net moment, and the values are for another. Spins are opposed in all of the Fe–V2 pairs at 3.07 Å and in none of the V1–V3 pairs at 3.21 Å.", "This is the lowest state found from 49 collinear starts. The list's distances and energies, per Fe or V atom, are from rougher runs with fewer k-points, on one structure close to the final one. With the two compared states relaxed and with the full k-points, this state lies 67 meV per Fe or V atom below parallel spins. The list leaves out further states, from −31 up."]}}